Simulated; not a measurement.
{"formula": "AgAlTeSe", "space_group": "Cc", "property": "electric field gradients and quadrupole couplings", "method": {"name": "r²SCAN+rVV10", "program": "dft", "known_error": "In our tests on 74 crystals, 83 quadrupole couplings of various elements lay typically 10% from the measured ones, and within 25% four times in five, though small ones can be far off."}, "notes": ["The gradients are for atoms at rest. Vzz is the tensor's principal value of largest size. A coupling is the size of eQVzz/h, for the isotope's tabulated quadrupole moment Q (Stone, IAEA, INDC(NDS)-0833, 2021).", "Spin–orbit coupling is left out, which can move the gradients at and beside Te. In our tests it moved some heavy elements' by next to nothing, and Bi's in Bi₂Se₃ by over half.", "The remaining notes are on the crystal's structure and ground state.", "r²SCAN+rVV10 puts Cu's and Ag's filled d levels too high, so such a compound's gap is typically 0.6 to 1.1 eV too narrow, and can close."], "caution": "Some of these results are doubtful; see the notes after them.", "structure": {"cell": {"a": 8.705, "b": 8.71, "c": 7.09, "beta": 126.13}, "sites": [["Ag", "4a", 0, 0.1357, 0], ["Al", "4a", 0.023, 0.3859, 0.4986], ["Te", "4a", 0.1528, 0.1362, 0.7495], ["Se", "4a", 0.1247, 0.3927, 0.2487]], "relaxed_in": "r²SCAN+rVV10", "starting_structure": "a calculated one from the Open Quantum Materials Database"}, "values": {"sites": {"Ag": {"Vzz_1e21_V_per_m2": 3.58, "asymmetry": 0.14}, "Al": {"Vzz_1e21_V_per_m2": -0.26, "asymmetry": 0.38, "Vzz_axis": "at 30° to its shortest bond (to Se)", "isotope": "27Al", "quadrupole_coupling_size_MHz": 0.913, "highest_NQR_line_MHz": 0.267}, "Te": {"Vzz_1e21_V_per_m2": -20.2, "asymmetry": 0.72}, "Se": {"Vzz_1e21_V_per_m2": -10.3, "asymmetry": 0.98}}}, "ground_state": {"method": "r²SCAN+rVV10", "program": "dft", "energy_above_hull_meV_per_atom": 25, "magnetic_order": "none"}, "notes_on_the_results": {"notes": ["By Löwdin's projections, Al's p orbital along the axis of Vzz holds 0.56 electrons, and the two across it 0.59 each on average. These counts move charge from anions to cations, so they compare only between sites with like neighbours, and to about 0.03 electron. In our tests an imbalance of under 0.2 electron followed the gradient poorly.", "Where the asymmetry is near 1, Vzz's sign and axis say little."]}, "run_times": {"this_property": ["r²SCAN+rVV10 single point with electric field gradients (8 atoms, 180 k-points): 25 s on 4 vCPUs (AMD EPYC).", "r²SCAN+rVV10 single point (8 atoms, 180 k-points): 36 s on 4 vCPUs (AMD EPYC).", "Together these used 4.1 vCPU-minutes."]}}